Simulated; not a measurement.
{"formula": "LaVGe3", "space_group": "P6_3/mmc", "property": "surface energy and work function", "of": {"face": "(0 0 0 1)", "terminations": ["LaGe3, with V at 1.45 Å beneath it as cut", "V, with LaGe3 at 1.45 Å beneath it as cut"]}, "method": {"name": "r²SCAN on a slab", "program": "dft", "known_error": "In our r²SCAN tests on four faces of Fe and Ni, work functions were 0.25 to 1.0 eV too low, and Fe's mean surface energy matched measurement; other magnets' are untested."}, "notes": ["The slab was started in the crystal's magnetic order, and no other was tried at the face.", "The surface stress is rough: in our test on one face of a metal, it went from 0.8 to 1.9 N/m with the mesh and the thickness.", "The moments are sizes, for each element's outermost atoms, however deep those lie. Each is within a sphere whose radius is about 0.4 of its atom's shortest bond, so a change in that bond at the face changes the value by that alone.", "The cut breaks 17.7 La–Ge (3.26 Å), 8.8 V–Ge (2.58 Å) and 2.9 V–V (2.91 Å) bonds per nm², for the two new faces together.", "The slab's two sides differ, so its energy and stress are their means, and any pair of numbers is in the order of the terminations.", "The slab is bare and stoichiometric. A learned potential (PET-OMat) chose its cut and starting positions, from which r²SCAN relaxed it, with its middle held. A reconstruction may have been missed, and no other thickness was tried.", "The remaining notes are on the crystal's structure and ground state.", "r²SCAN can give a metal moments that are too large, or that the real one lacks, and can choose the wrong order."], "values": {"mean_surface_energy_J_per_m2": 1.29, "work_function_eV": [3.63, 3.32], "mean_tensile_surface_stress_averaged_over_directions_N_per_m": -0.2, "outer_atoms_move_out_from_slab_middle_A": [{"La": -0.13, "Ge": 0.01}, {"V": -0.36}], "moment_within_spheres_of_topmost_atoms_μB": [{"V": 1.68}, {"V": 1.75}], "their_moment_within_spheres_in_the_crystal_μB": [{"V": 1.59}, {"V": 1.59}]}, "structure": {"cell": {"a": 6.26, "c": 5.814}, "sites": [["La", "2c", "1/3", "2/3", 0.25], ["V", "2a", 0, 0, 0], ["Ge", "6h", 0.803, 0.606, 0.25]], "relaxed_in": "r²SCAN", "starting_structure": "a calculated one from the Materials Project", "slab": {"atoms": 20, "thickness_A": 11.6, "surface_cell": {"a": 6.26, "b": 6.26, "gamma": 120.0}}}, "ground_state": {"method": "r²SCAN", "program": "dft", "energy_above_hull_meV_per_atom": 0, "magnetic_order": "antiferromagnetic"}, "notes_on_the_results": {"notes": ["Another cut of this face gives 1.3 J/m²."]}, "run_times": {"this_property": ["The learned potential PET-OMat, first guess at the structure, which DFT may not use (10 atoms): 12 s on 4 vCPUs (AMD EPYC).", "The learned potential PET-OMat, screening and relaxations of candidate slabs, 3 runs (at most 96 atoms): from 28 s (1 face) to 3.1 min (12 faces) on 16 vCPUs (AMD EPYC), summing to 4.4 min.", "r²SCAN relaxation in a fixed cell, 6 runs (spin-polarised, cell with vacuum): from 60 s (20 atoms, 36 k-points, 4 steps) to 6.8 min (60 atoms, 15 k-points, 5 steps) on 16 vCPUs (AMD EPYC), summing to 18 min.", "r²SCAN single point, 9 runs: from 23 s (20 atoms, 90 k-points, cell with vacuum) to 5.3 min (30 atoms, 81 k-points, spin-polarised, cell with vacuum) on 16 vCPUs (AMD EPYC), summing to 17 min.", "r²SCAN single point (60 atoms, 35 k-points, spin-polarised, cell with vacuum): 6.1 min on 32 vCPUs (AMD EPYC).", "Together these used 14 vCPU-hours.", "These runs were for 5 cuts of its faces together."]}}